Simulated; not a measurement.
{"formula": "Sr3W2O9", "space_group": "C2/c", "property": "Seebeck coefficient against doping and temperature", "of": {"carriers": "electrons"}, "method": {"name": "Boltzmann equation at a constant relaxation time, on HSE06's bands with spin–orbit coupling, as our own script fitted them to its levels and r²SCAN's", "program": "The DFT code and BoltzTraP2 26.3.1", "known_error": "In our only tests with gaps over 1 eV in r²SCAN, on three oxides and TiCoSb, whose gaps reach 2.2 eV, it fell short of all 14 measured coefficients, typically by a third. Our checks add no k-points between the lines that a note describes, so a value can occasionally be off by several times what they show, above all where many bands cross near an edge, as in a supercell."}, "notes": ["Each mass is that of one parabolic band with as many electrons and the same conductivity or Seebeck coefficient.", "The values without an axis are for grains of all orientations side by side. In so low a symmetry the axes are the conductivity's principal ones, which are found anew at each doping and temperature.", "While one sign of carrier conducts, the coefficient depends on how the relaxation time changes with energy, and not on its length. The second set of values has scattering in proportion to the density of states, which in doped crystals missed measurements by more, nearly always falling short, and sometimes had the wrong sign.", "Doping only moves the Fermi level in the static crystal's bands, which is crude at 10²¹ per cm³. Phonon drag and polarons are left out, and whether the crystal can be so doped or so heated isn't calculated.", "The remaining notes are on the crystal's structure and ground state.", "The measured crystal that matches it was made under high pressure, and may be only metastable at normal pressure.", "In a wide-gap oxide of Ti, V, Nb, Ta, Mo or W, the gap in r²SCAN is typically 0 to 15% below the measured edge of absorption, by our tests."], "caution": "Some of these results are doubtful; see the notes after them.", "structure": {"cell": {"a": 9.666, "b": 5.585, "c": 13.778, "beta": 103.15}, "sites": [["Sr", "4e", 0, 0.2405, 0.25], ["Sr", "8f", 0.1036, 0.2517, 0.5629], ["W", "8f", 0.1988, 0.259, 0.844], ["O", "4e", 0, 0.7472, 0.25], ["O", "8f", 0.1163, 0.2061, 0.0906], ["O", "8f", 0.1202, 0.4829, 0.9124], ["O", "8f", 0.158, 0.0075, 0.4061], ["O", "8f", 0.2441, 0.4295, 0.2614]], "relaxed_in": "r²SCAN", "starting_structure": "a measured one from the Crystallography Open Database"}, "values": {"net_doping_per_cm3": [1e+18, 1e+19, 1e+20, 1e+21], "seebeck_coefficient_microvolt_per_K": {"300 K": [-521, -324, -146, -49], "600 K": [-628, -430, -241, -106], "900 K": [-704, -506, -313, -153]}, "seebeck_coefficient_with_scattering_by_density_of_states_microvolt_per_K": {"300 K": [-464, -268, -93, 3], "600 K": [-553, -356, -165, -20], "900 K": [-615, -417, -222, -59]}, "seebeck_coefficient_by_axis_microvolt_per_K": {"best conducting": {"300 K": [-528, -332, -156, -62], "600 K": [-646, -449, -260, -122], "900 K": [-722, -524, -330, -163]}, "second": {"300 K": [-523, -327, -150, -37], "600 K": [-624, -427, -237, -93], "900 K": [-698, -500, -307, -150]}, "third": {"300 K": [-499, -302, -114, -6], "600 K": [-576, -378, -185, -42], "900 K": [-635, -437, -242, -80]}}, "conductivity_over_relaxation_time_1e18_per_ohm_m_s": {"300 K": [0.021, 0.21, 1.9, 12], "600 K": [0.016, 0.16, 1.5, 11], "900 K": [0.013, 0.13, 1.2, 9.6]}, "conductivity_over_relaxation_time_by_axis_1e18_per_ohm_m_s": {"best conducting": {"300 K": [0.027, 0.26, 2.5, 20], "600 K": [0.023, 0.23, 2.2, 19], "900 K": [0.02, 0.2, 1.9, 17]}, "second": {"300 K": [0.023, 0.23, 2.2, 13], "600 K": [0.018, 0.18, 1.7, 12], "900 K": [0.014, 0.14, 1.3, 10]}, "third": {"300 K": [0.012, 0.12, 0.99, 2.5], "600 K": [0.0072, 0.071, 0.61, 2.3], "900 K": [0.0042, 0.042, 0.38, 1.9]}}, "fermi_level_above_the_conduction_band_bottom_eV": {"300 K": [-0.09, -0.03, 0.05, 0.21], "600 K": [-0.25, -0.13, 0.0, 0.18], "900 K": [-0.44, -0.26, -0.08, 0.14]}, "conductivity_mass_in_electron_masses": {"300 K": [1.4, 1.4, 1.5, 2.4], "600 K": [1.7, 1.7, 1.8, 2.6], "900 K": [2.2, 2.2, 2.3, 2.9]}, "seebeck_mass_in_electron_masses": {"300 K": [1.2, 1.2, 1.3, 1.6], "600 K": [1.4, 1.4, 1.5, 1.9], "900 K": [1.7, 1.7, 1.7, 2.1]}, "highest_power_factor_over_relaxation_time_1e10_W_per_m_K2_s": {"300 K": 4.0, "600 K": 12, "900 K": 22}, "doping_at_that_power_factor_per_cm3": {"300 K": 1e+20, "600 K": 1e+21, "900 K": 1e+21}, "seebeck_coefficient_at_that_power_factor_microvolt_per_K": {"300 K": -141, "600 K": -106, "900 K": -153}, "gap_of_these_bands_eV": 4.26}, "ground_state": {"method": "r²SCAN", "program": "dft", "energy_above_hull_meV_per_atom": 17, "magnetic_order": "none"}, "notes_on_the_results": {"notes": ["The bands are r²SCAN's, corrected by a fit to HSE06's own levels at 36 k-points. Near the edges the fit misses a point that is left out of it by about 2 meV, on average.", "The bands have a gap of 4.26 eV, against a gap of 3.24 eV in r²SCAN with spin–orbit coupling.", "The sums count the calculated bands' states within 1.2 eV of the band edges, with BoltzTraP2's limit on the Fermi function's argument (fd._FD_XMAX) set to 60. For the second set, our script finds the mean squared velocity at each energy in bins of 0.005 meV, on up to eight randomly shifted k-meshes.", "BoltzTraP2 interpolated the bands from 641 k-points that symmetry leaves distinct, and misses further points near the edges by about 1 meV. The crystal's lattice planes lie up to 13.4 Å apart, so each k-point near a band edge was put on a line of 16 across the zone, at right angles to those planes. As a check, the sums were repeated with lines of half as many, and with a Fourier series that is smoother from one line to the next, each time with other random shifts. That changes the given tables of Seebeck coefficients and conductivities by 3% or less, with a coefficient's size taken as at least 86 μV/K and at most 500.", "The highest power factor is sought among the dopings of 10¹⁷ to 10²¹ per cm³ that give the coefficient the carriers' own sign, and leave the Fermi level within 0.5 eV of the gap. At 600 and 900 K it is still rising at one of those limits."]}, "run_times": {"this_property": ["r²SCAN+SOC single point with band energies, 12 runs (28 atoms, 30 k-points): from 24 s (bands at 6 k-points) to 7.4 min (bands at 65 k-points) on 16 vCPUs, summing to 34 min.", "Gaussian-process model of a hybrid's correction to the bands, 3 runs: 2 s each on 4 vCPUs (AMD EPYC), summing to 6 s.", "HSE06+SOC single point with band energies, 5 runs (28 atoms, 15 k-points, bands at 6 k-points, light settings): 1.8 to 2.2 min each on 32 vCPUs (AMD EPYC), summing to 10 min.", "BoltzTraP2, band interpolation and Boltzmann transport, 3 runs (28 atoms, 25 bands): from 18 s (325 irreducible k-points) to 39 s (641 irreducible k-points) on 4 vCPUs (AMD EPYC), summing to 90 s.", "Together these used 15 vCPU-hours."]}}